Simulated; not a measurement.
{"formula": "C7H8BrCuNO", "space_group": "P-1", "property": "band gap", "method": {"name": "HSE06, without phonons or spin–orbit coupling", "program": "dft", "known_error": "In our tests on nine magnetic oxides of copper, HSE06's gap was always wider than the measured one, by 1.4 eV on average."}, "notes": ["Whether the gap is direct is judged in the zone of the magnetic cell, which is twice as large as the crystal's primitive cell and folds its bands.", "Excitations within a partly filled d shell can absorb light far below this gap.", "The remaining notes are on the crystal's structure and ground state.", "r²SCAN binds monovalent Cu in oxides too weakly against divalent Cu and the metal, by about 0.1 eV for each Cu atom in our test against measurement. So it makes Cu₂O unstable against CuO and Cu, though the real one is stable. r²SCAN binds monovalent Cu in halides too weakly against divalent Cu and the metal, by 0.3 to 0.5 eV for each Cu atom in our tests against measurement. So it makes the real CuCl, CuBr and CuI unstable, and halides with less Cu too stable.", "r²SCAN+rVV10 can choose the wrong magnetic order, or give one to a crystal that really has none."], "structure": {"cell": {"a": 4.079, "b": 8.348, "c": 11.468, "alpha": 90.95, "beta": 90.45, "gamma": 97.96}, "sites": [["N", "2i", 0.0064, 0.1171, 0.2429], ["H", "2i", -0.0021, 0.5075, 0.1817], ["H", "2i", 0.1403, 0.6641, 0.4507], ["H", "2i", 0.1902, 0.9432, 0.1435], ["H", "2i", 0.2297, 0.3868, 0.469], ["H", "2i", 0.2619, 0.4177, -0.0012], ["H", "2i", 0.2745, 0.5611, 0.642], ["H", "2i", 0.3632, 0.1322, 0.9796], ["H", "2i", 0.4435, 0.7673, 0.6248], ["Cu", "2i", 0.0874, 0.0312, 0.628], ["C", "2i", 0.0013, 0.6977, 0.5266], ["C", "2i", 0.0449, 0.3838, 0.1687], ["C", "2i", 0.0491, 0.728, 0.7448], ["C", "2i", 0.153, 0.0692, 0.1465], ["C", "2i", 0.1927, 0.334, 0.0685], ["C", "2i", 0.2136, 0.6841, 0.6357], ["C", "2i", 0.2496, 0.1742, 0.0573], ["O", "2i", 0.0678, 0.1425, 0.4844], ["Br", "2i", 0.4034, 0.2465, 0.7339]], "relaxed_in": "r²SCAN+rVV10", "starting_structure": "a measured one from the Crystallography Open Database"}, "values": {"band_gap_eV": 3.51, "gap_type": "direct", "least_direct_gap_eV": 3.51, "sizes_of_the_largest_moments_within_atomic_spheres_μB": {"Cu": 0.67}}, "ground_state": {"method": "r²SCAN+rVV10", "program": "dft", "energy_above_hull_meV_per_atom": 221, "band_gap_eV": 1.61, "magnetic_order": "antiferromagnetic"}, "run_times": {"this_property": ["HSE06 single point with band energies (76 atoms, 12 k-points, bands at 7 k-points, spin-polarised): 63 s on 32 vCPUs (AMD EPYC)."]}}